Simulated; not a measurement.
{"material": "TaCo₂ on 3C-SiC(001)", "family": "contacts to silicon carbide", "design": {"semiconductor": "3C-SiC", "face": "(001)", "contact": "TaCo2"}, "method": "Our DFT code. The contact is strained by up to 7% to fit the semiconductor's face, in up to eight orientations. For each, the learned potential PET-MAD searches where the two crystals end and how their outer atoms lie. Cells are ranked by its interface energy plus its energy for straining 1 nm of the contact. The lowest four, of those within 0.4 J/m² of the lowest, are relaxed in r²SCAN with PAW at 480 eV. Each alternates semiconductor and contact, with no vacuum and two interfaces, which are searched separately. Unless the face is polar, its barrier is the mean of the two. The electrostatic potential in the semiconductor's middle places the bulk's HSE06 band edges against r²SCAN's Fermi level, and the result is the mean over the cells. A cell's k-mesh is shifted to leave out the zone's centre and its other high-symmetry points, so that r²SCAN's narrow gap holds the Fermi level back less. VASP supplied the edges' small steps from the k-mesh to the true extrema, and the valence edge's rise by spin–orbit coupling.", "check_against_measurements": {"summary": "This method failed its comparison with measurements on such contacts. Against 8 published barriers of cleanly laid or reacted contacts on bare 6H-SiC, it was 0.39 eV off (root mean square), and 0.18 eV too high on average. Seven more, on oxygen-covered 3C-SiC, were 0.71 eV too low. Over all 15, the difference between two contacts was 0.51 eV off, which is worse than the 0.41 eV of predicting none, and had the right sign in only 12 of 23 pairs that differ by 0.2 eV or more. Most compounds, and interface energies, are unchecked. The calculated gaps are 0.11 to 0.14 eV under the measured ones in Hara's thesis (Kyoto University). So these values are this method's, and aren't known to be a real contact's.", "properties": {}}, "no_result": "1 of its 1 cells gave no result, as their electrons didn't reach self-consistency, their distances or energies were impossible, or their runs were lost.", "run_times": ["structure search with the learned potential PET-MAD (138 atoms): 849 s on 16 vCPUs (AMD EPYC).", "r²SCAN relaxation in our DFT code (138 atoms): 12,221 s on 16 vCPUs (Intel Xeon).", "a step, with no result: 5,974 s on 16 vCPUs (Intel Xeon)."]}